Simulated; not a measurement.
{"formula": "AgSn2(PO4)3", "space_group": "R-3c", "property": "infrared spectrum", "method": {"name": "r²SCAN, from the harmonic vibrations at Γ and the Born charges", "program": "dft", "known_error": "In our tests of r²SCAN on 200 measured infrared and Raman lines of 41 crystals, half of the frequencies were within 1.6% and nine in ten within 7%, soft ones worst, but no intensity was compared with a measurement."}, "notes": ["By symmetry, the optical modes are 8A1g + 17Eg, seen in Raman spectra alone; 9A2u + 18Eu, seen in infrared spectra alone; and 9A1u + 9A2g, seen in neither.", "Only a few kinds of bond are examined in naming a mode's motion, so it may also stretch others.", "The lines are at their harmonic, transverse frequencies, and a negative one is imaginary. Stability away from Γ wasn't calculated. Intensities are areas, averaged over directions and for a mole of the formula as it's written. A relative one has the largest as 100, and is null where symmetry forbids the line. Brackets give the direction of the field that is absorbed. Only the main shares of the kinetic energy are given.", "The values leave out spin–orbit coupling.", "The remaining notes are on the crystal's structure and ground state.", "r²SCAN puts Cu's and Ag's filled d levels too high, so such a compound's gap is typically 0.8 to 1.5 eV too narrow, and can close."], "caution": "Some of these results are doubtful; see the notes after them.", "values": {"infrared_active_lines": 27, "strongest_line_cm-1": null, "as_calculated_for_the_unstable_structure": {"strongest_line_cm-1": 1042, "its_intensity_km_per_mol": 4395, "total_intensity_km_per_mol": 14720, "highest_polar_longitudinal_frequency_cm-1": 1261, "lines": [{"frequency_cm-1": -68, "symmetry": "A2g", "relative_intensity": null, "raman_active": false, "kinetic_energy": "O 99%", "motion": "turns PO₄ groups"}, {"frequency_cm-1": 32, "symmetry": "Eu (⊥ c)", "relative_intensity": 0, "raman_active": false, "kinetic_energy": "Ag 93%"}, {"frequency_cm-1": 37, "symmetry": "Eu (⊥ c)", "relative_intensity": 0, "raman_active": false, "kinetic_energy": "Ag 89%"}, {"frequency_cm-1": 41, "symmetry": "Eg", "relative_intensity": null, "raman_active": true, "kinetic_energy": "O 82%", "motion": "turns PO₄ groups"}, {"frequency_cm-1": 87, "symmetry": "Eu (⊥ c)", "relative_intensity": 0, "raman_active": false, "kinetic_energy": "O 84%", "motion": "turns PO₄ groups"}, {"frequency_cm-1": 92, "symmetry": "A2u (∥ c)", "relative_intensity": 0, "raman_active": false, "kinetic_energy": "O 100%", "motion": "turns PO₄ groups"}, {"frequency_cm-1": 101, "symmetry": "A1u", "relative_intensity": null, "raman_active": false, "kinetic_energy": "Ag 68%, O 21%"}, {"frequency_cm-1": 119, "symmetry": "A1g", "relative_intensity": null, "raman_active": true, "kinetic_energy": "Sn 53%, O 43%"}, {"frequency_cm-1": 120, "symmetry": "Eg", "relative_intensity": null, "raman_active": true, "kinetic_energy": "O 74%"}, {"frequency_cm-1": 123, "symmetry": "Eg", "relative_intensity": null, "raman_active": true, "kinetic_energy": "O 50%, Sn 39%"}, {"frequency_cm-1": 133, "symmetry": "A2u (∥ c)", "relative_intensity": 0, "raman_active": false, "kinetic_energy": "Ag 75%"}, {"frequency_cm-1": 156, "symmetry": "Eu (⊥ c)", "relative_intensity": 3, "raman_active": false, "kinetic_energy": "O 54%, Sn 34%"}, {"frequency_cm-1": 158, "symmetry": "Eg", "relative_intensity": null, "raman_active": true, "kinetic_energy": "O 58%, Sn 24%, P 19%", "motion": "shifts PO₄ groups"}, {"frequency_cm-1": 164, "symmetry": "A1u", "relative_intensity": null, "raman_active": false, "kinetic_energy": "O 69%, Ag 27%", "motion": "turns PO₄ groups"}, {"frequency_cm-1": 164, "symmetry": "A2g", "relative_intensity": null, "raman_active": false, "kinetic_energy": "Sn 40%, O 39%, P 21%"}, {"frequency_cm-1": 167, "symmetry": "A2u (∥ c)", "relative_intensity": 4, "raman_active": false, "kinetic_energy": "O 67%, P 22%", "motion": "shifts PO₄ groups"}, {"frequency_cm-1": 178, "symmetry": "A1g", "relative_intensity": null, "raman_active": true, "kinetic_energy": "O 74%"}, {"frequency_cm-1": 180, "symmetry": "Eu (⊥ c)", "relative_intensity": 3, "raman_active": false, "kinetic_energy": "O 74%, Sn 21%", "motion": "turns PO₄ groups"}, {"frequency_cm-1": 185, "symmetry": "Eg", "relative_intensity": null, "raman_active": true, "kinetic_energy": "O 78%", "motion": "turns PO₄ groups"}, {"frequency_cm-1": 188, "symmetry": "A2g", "relative_intensity": null, "raman_active": false, "kinetic_energy": "O 80%", "motion": "turns PO₄ groups"}, {"frequency_cm-1": 200, "symmetry": "A2u (∥ c)", "relative_intensity": 4, "raman_active": false, "kinetic_energy": "O 77%, Sn 18%", "motion": "turns PO₄ groups"}, {"frequency_cm-1": 211, "symmetry": "Eu (⊥ c)", "relative_intensity": 4, "raman_active": false, "kinetic_energy": "O 86%", "motion": "turns PO₄ groups"}, {"frequency_cm-1": 226, "symmetry": "A2g", "relative_intensity": null, "raman_active": false, "kinetic_energy": "O 51%, Sn 41%"}, {"frequency_cm-1": 229, "symmetry": "Eu (⊥ c)", "relative_intensity": 9, "raman_active": false, "kinetic_energy": "O 53%, Sn 40%"}, {"frequency_cm-1": 239, "symmetry": "A1u", "relative_intensity": null, "raman_active": false, "kinetic_energy": "Sn 57%, O 36%"}, {"frequency_cm-1": 244, "symmetry": "Eg", "relative_intensity": null, "raman_active": true, "kinetic_energy": "Sn 51%, O 46%"}, {"frequency_cm-1": 281, "symmetry": "A1u", "relative_intensity": null, "raman_active": false, "kinetic_energy": "O 66%, Sn 22%"}, {"frequency_cm-1": 293, "symmetry": "Eg", "relative_intensity": null, "raman_active": true, "kinetic_energy": "O 77%"}, {"frequency_cm-1": 298, "symmetry": "Eu (⊥ c)", "relative_intensity": 3, "raman_active": false, "kinetic_energy": "O 81%", "motion": "shifts PO₄ groups"}, {"frequency_cm-1": 302, "symmetry": "A1g", "relative_intensity": null, "raman_active": true, "kinetic_energy": "O 76%, Sn 21%"}, {"frequency_cm-1": 335, "symmetry": "Eu (⊥ c)", "relative_intensity": 12, "raman_active": false, "kinetic_energy": "O 78%, Sn 17%"}, {"frequency_cm-1": 368, "symmetry": "Eg", "relative_intensity": null, "raman_active": true, "kinetic_energy": "O 75%, Sn 16%"}, {"frequency_cm-1": 374, "symmetry": "A2g", "relative_intensity": null, "raman_active": false, "kinetic_energy": "O 80%, P 20%", "motion": "shifts PO₄ groups"}, {"frequency_cm-1": 376, "symmetry": "A2u (∥ c)", "relative_intensity": 14, "raman_active": false, "kinetic_energy": "O 73%, Sn 23%"}, {"frequency_cm-1": 388, "symmetry": "Eu (⊥ c)", "relative_intensity": 9, "raman_active": false, "kinetic_energy": "O 93%", "motion": "bends PO₄ groups"}, {"frequency_cm-1": 402, "symmetry": "Eg", "relative_intensity": null, "raman_active": true, "kinetic_energy": "O 94%", "motion": "bends PO₄ groups"}, {"frequency_cm-1": 416, "symmetry": "A1u", "relative_intensity": null, "raman_active": false, "kinetic_energy": "O 95%", "motion": "bends PO₄ groups"}, {"frequency_cm-1": 416, "symmetry": "Eu (⊥ c)", "relative_intensity": 0, "raman_active": false, "kinetic_energy": "O 98%", "motion": "bends PO₄ groups"}, {"frequency_cm-1": 417, "symmetry": "A1g", "relative_intensity": null, "raman_active": true, "kinetic_energy": "O 92%", "motion": "bends PO₄ groups"}, {"frequency_cm-1": 429, "symmetry": "Eg", "relative_intensity": null, "raman_active": true, "kinetic_energy": "O 98%", "motion": "bends PO₄ groups"}, {"frequency_cm-1": 443, "symmetry": "A1u", "relative_intensity": null, "raman_active": false, "kinetic_energy": "O 90%", "motion": "bends PO₄ groups"}, {"frequency_cm-1": 448, "symmetry": "A1g", "relative_intensity": null, "raman_active": true, "kinetic_energy": "O 95%", "motion": "bends PO₄ groups"}, {"frequency_cm-1": 524, "symmetry": "Eu (⊥ c)", "relative_intensity": 0, "raman_active": false, "kinetic_energy": "O 58%, P 41%", "motion": "bends PO₄ groups"}, {"frequency_cm-1": 530, "symmetry": "Eg", "relative_intensity": null, "raman_active": true, "kinetic_energy": "O 61%, P 39%", "motion": "bends PO₄ groups"}, {"frequency_cm-1": 540, "symmetry": "A2u (∥ c)", "relative_intensity": 0, "raman_active": false, "kinetic_energy": "P 47%, O 46%", "motion": "bends PO₄ groups"}, {"frequency_cm-1": 543, "symmetry": "A2g", "relative_intensity": null, "raman_active": false, "kinetic_energy": "O 54%, P 45%", "motion": "bends PO₄ groups"}, {"frequency_cm-1": 550, "symmetry": "Eu (⊥ c)", "relative_intensity": 3, "raman_active": false, "kinetic_energy": "O 53%, P 41%", "motion": "bends PO₄ groups"}, {"frequency_cm-1": 557, "symmetry": "A1u", "relative_intensity": null, "raman_active": false, "kinetic_energy": "O 57%, P 43%", "motion": "bends PO₄ groups"}, {"frequency_cm-1": 560, "symmetry": "Eg", "relative_intensity": null, "raman_active": true, "kinetic_energy": "O 57%, P 37%", "motion": "bends PO₄ groups"}, {"frequency_cm-1": 571, "symmetry": "A1g", "relative_intensity": null, "raman_active": true, "kinetic_energy": "O 55%, P 37%", "motion": "bends PO₄ groups"}, {"frequency_cm-1": 617, "symmetry": "A2u (∥ c)", "relative_intensity": 9, "raman_active": false, "kinetic_energy": "O 61%, P 39%", "motion": "bends PO₄ groups"}, {"frequency_cm-1": 631, "symmetry": "Eg", "relative_intensity": null, "raman_active": true, "kinetic_energy": "O 61%, P 37%", "motion": "bends PO₄ groups"}, {"frequency_cm-1": 647, "symmetry": "Eu (⊥ c)", "relative_intensity": 3, "raman_active": false, "kinetic_energy": "O 61%, P 35%", "motion": "bends PO₄ groups"}, {"frequency_cm-1": 668, "symmetry": "A2g", "relative_intensity": null, "raman_active": false, "kinetic_energy": "O 65%, P 29%", "motion": "bends PO₄ groups"}, {"frequency_cm-1": 1014, "symmetry": "Eu (⊥ c)", "relative_intensity": 8, "raman_active": false, "kinetic_energy": "O 62%, P 38%", "motion": "stretches P–O antisymmetrically"}, {"frequency_cm-1": 1014, "symmetry": "Eg", "relative_intensity": null, "raman_active": true, "kinetic_energy": "O 63%, P 37%", "motion": "stretches P–O antisymmetrically"}, {"frequency_cm-1": 1039, "symmetry": "Eg", "relative_intensity": null, "raman_active": true, "kinetic_energy": "O 67%, P 33%", "motion": "stretches P–O antisymmetrically"}, {"frequency_cm-1": 1042, "symmetry": "Eu (⊥ c)", "relative_intensity": 100, "raman_active": false, "kinetic_energy": "O 77%, P 23%", "motion": "stretches P–O"}, {"frequency_cm-1": 1073, "symmetry": "Eg", "relative_intensity": null, "raman_active": true, "kinetic_energy": "O 93%", "motion": "stretches P–O"}, {"frequency_cm-1": 1075, "symmetry": "Eu (⊥ c)", "relative_intensity": 73, "raman_active": false, "kinetic_energy": "O 87%", "motion": "stretches P–O"}, {"frequency_cm-1": 1077, "symmetry": "A2u (∥ c)", "relative_intensity": 50, "raman_active": false, "kinetic_energy": "O 66%, P 34%", "motion": "stretches P–O antisymmetrically"}, {"frequency_cm-1": 1079, "symmetry": "A1u", "relative_intensity": null, "raman_active": false, "kinetic_energy": "O 98%", "motion": "stretches P–O symmetrically"}, {"frequency_cm-1": 1084, "symmetry": "A1g", "relative_intensity": null, "raman_active": true, "kinetic_energy": "O 65%, P 35%", "motion": "stretches P–O antisymmetrically"}, {"frequency_cm-1": 1087, "symmetry": "Eg", "relative_intensity": null, "raman_active": true, "kinetic_energy": "O 67%, P 33%", "motion": "stretches P–O antisymmetrically"}, {"frequency_cm-1": 1089, "symmetry": "A1g", "relative_intensity": null, "raman_active": true, "kinetic_energy": "O 100%", "motion": "stretches P–O symmetrically"}, {"frequency_cm-1": 1096, "symmetry": "Eu (⊥ c)", "relative_intensity": 3, "raman_active": false, "kinetic_energy": "O 66%, P 34%", "motion": "stretches P–O antisymmetrically"}, {"frequency_cm-1": 1116, "symmetry": "A2g", "relative_intensity": null, "raman_active": false, "kinetic_energy": "O 66%, P 34%", "motion": "stretches P–O antisymmetrically"}, {"frequency_cm-1": 1203, "symmetry": "A1u", "relative_intensity": null, "raman_active": false, "kinetic_energy": "O 68%, P 32%", "motion": "stretches P–O antisymmetrically"}, {"frequency_cm-1": 1211, "symmetry": "A2u (∥ c)", "relative_intensity": 22, "raman_active": false, "kinetic_energy": "O 68%, P 32%", "motion": "stretches P–O antisymmetrically"}, {"frequency_cm-1": 1217, "symmetry": "A2g", "relative_intensity": null, "raman_active": false, "kinetic_energy": "O 66%, P 34%", "motion": "stretches P–O antisymmetrically"}]}}, "structure": {"cell": {"a": 8.658, "c": 22.618}, "sites": [["Ag", "6b", 0, 0, 0], ["Sn", "12c", 0, 0, 0.147], ["P", "18e", 0.2915, 0, 0.25], ["O", "36f", 0.0232, 0.1899, 0.9114], ["O", "36f", 0.0275, 0.2089, 0.1942]], "relaxed_in": "r²SCAN", "starting_structure": "a calculated one from the Materials Cloud three-dimensional crystals database, as copied in the data set Massive Atomic Diversity"}, "ground_state": {"method": "r²SCAN", "program": "dft", "energy_above_hull_meV_per_atom": 0, "magnetic_order": "none"}, "notes_on_the_results": {"notes": ["No line or strength counts as a value, since the structure is unstable.", "The Born charges, as means over directions and each element's atoms, are 1.39 for Ag, 4.47 for Sn, 3.87 for P and −1.83 for O. A line's dipole needn't follow from the mean Born charges, since their principal values run from 1.21 to 1.75 for Ag and from −3.21 to −1.00 for O.", "An imaginary frequency means that in r²SCAN the crystal would distort along that vibration. Moving the atoms along the vibration at 68i cm⁻¹ would lower the space group to R-3."]}, "run_times": {"this_property": ["r²SCAN DFPT Γ-point phonons, permittivity and Born charges with their ground state (36 atoms, 25 k-points, further k-points of its own for the field's response): 2.1 min on 16 vCPUs (AMD EPYC)."]}}